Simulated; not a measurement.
{"formula": "Li4IrO5", "space_group": "P-1", "property": "electronic permittivity and Born charges", "method": {"name": "HSE06 perturbation theory, with the ions held, on the structure from r²SCAN, in its magnetic order", "program": "dft", "known_error": "In our tests of HSE06 on 15 magnetic insulators, beside four in which it gave no value or didn't finish, the electronic permittivity was typically 6% from the measured one, and no crystal's mean error was much over 10%, except in two compounds of Eu, whose values were 20 and 51% too high, but no tested crystal had a moment on a 4d or 5d metal."}, "notes": ["The indices and the reflectance, at normal incidence, hold well below the gap and above the vibrations, and the polarisability is by Clausius and Mossotti's relation. A single permittivity is a mean over directions, and the single index and the reflectance follow from the mean electronic permittivity. The principal indices are listed lowest first, and the birefringence is their spread.", "Tensors have x along a and y in the plane of a and b, and a Born tensor is that of the atom at its site's listed position, with a row for each direction of the field. An element's sites are numbered in the structure's order.", "The structure's stability wasn't tested in HSE06.", "The values leave out spin–orbit coupling.", "The remaining notes are on the crystal's structure and ground state.", "With spin–orbit coupling a gap in r²SCAN is usually too narrow, so it needn't be nearer the real one than the gap without.", "The magnetic orders were compared without spin–orbit coupling, which is strong on Ir, and can change which is lowest.", "r²SCAN can choose the wrong magnetic order, or give one to a crystal that really has none."], "caution": "Some of these results are doubtful; see the notes after them.", "values": {"electronic_permittivity": 4.86, "refractive_index": 2.21, "principal_refractive_indices": [2.071, 2.251, 2.288], "birefringence": 0.217, "reflectance_below_the_gap": 0.141, "electronic_polarisability_Å3_per_formula_unit": 11.8, "electronic_permittivity_tensor": [[5.07, 0.26, -0.17], [0.26, 4.47, 0.21], [-0.17, 0.21, 5.05]], "born_charges_e": [{"site": "Li1", "mean": 0.98, "tensor": [[1.72, -0.48, 0.16], [0.04, 0.38, 0.16], [0, 0.18, 0.84]]}, {"site": "Li2", "mean": 1.29, "tensor": [[0.61, -0.21, -0.59], [-0.18, 1.74, -0.13], [-0.57, -0.17, 1.51]]}, {"site": "Li3", "mean": 1.41, "tensor": [[1.27, 0.07, 0.23], [0.14, 1.74, -0.12], [0.41, -0.34, 1.22]]}, {"site": "Li4", "mean": 1.0, "tensor": [[1.37, 0.04, -0.03], [0, 0.27, 0.4], [0, 0.33, 1.38]]}, {"site": "Li5", "mean": 1.24, "tensor": [[1.12, 0.3, -0.01], [-0.07, 1.74, -0.37], [-0.12, -0.11, 0.85]]}, {"site": "Ir", "mean": 5.19, "tensor": [[5.41, 0.61, -0.11], [0.59, 4.44, 0.41], [-0.17, 0.47, 5.72]]}, {"site": "O1", "mean": -2.03, "tensor": [[-2.89, -1.21, 0.17], [-0.84, -1.83, 0.19], [0.32, 0.16, -1.37]]}, {"site": "O2", "mean": -2.02, "tensor": [[-1.74, 0.34, -0.82], [0.2, -1.48, 0.5], [-0.87, 0.63, -2.84]]}, {"site": "O3", "mean": -2.03, "tensor": [[-2.72, -0.88, 0.4], [-0.88, -1.91, 0.11], [0.25, 0.12, -1.45]]}, {"site": "O4", "mean": -2.03, "tensor": [[-1.41, 0.39, -0.15], [0.3, -1.75, -0.4], [-0.1, -0.51, -2.93]]}, {"site": "O5", "mean": -1.86, "tensor": [[-1.57, 0.68, 0.53], [0.64, -2.28, -0.75], [0.55, -0.75, -1.75]]}]}, "structure": {"cell": {"a": 5.036, "b": 5.068, "c": 7.695, "alpha": 108.48, "beta": 101.61, "gamma": 101.18}, "sites": [["Li", "1a", 0, 0, 0], ["Li", "1f", 0.5, 0, 0.5], ["Li", "2i", 0.0753, 0.1964, 0.6923], ["Li", "2i", 0.1976, 0.3928, 0.3949], ["Li", "2i", 0.28, 0.5994, 0.1016], ["Ir", "2i", 0.3928, 0.788, 0.7869], ["O", "2i", 0.0694, 0.6062, 0.8451], ["O", "2i", 0.1644, 0.8093, 0.5678], ["O", "2i", 0.2741, 0.011, 0.2515], ["O", "2i", 0.3689, 0.1759, 0.9573], ["O", "2i", 0.4478, 0.428, 0.6633]], "relaxed_in": "r²SCAN", "starting_structure": "a guess, made by putting other elements into another crystal's structure, and relaxing or resizing it with learned potentials"}, "ground_state": {"method": "r²SCAN", "program": "dft", "energy_above_hull_meV_per_atom": 0, "magnetic_order": "antiferromagnetic"}, "notes_on_the_results": {"notes": ["Where the gap without exact exchange is narrow or closed, as it is here, HSE06's electronic permittivity can be far off.", "The remaining notes are on the crystal's structure and ground state.", "Without a U, the gap in r²SCAN of a compound with moments on an open d shell can be several times too narrow."]}, "run_times": {"this_property": ["HSE06 single point (40 atoms, 24 k-points, spin-polarised): 13 min on 16 vCPUs (AMD EPYC).", "HSE06 DFPT permittivity and Born charges with their ground state (40 atoms, 24 k-points, spin-polarised): 2.7 h on 16 vCPUs (AMD EPYC).", "Together these used 46 vCPU-hours."]}}